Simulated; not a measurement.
{"formula": "Pd3Cu12Au", "space_group": "P4/mmm", "property": "electric field gradients and quadrupole couplings", "method": {"name": "r²SCAN", "program": "dft", "known_error": "In our tests on 74 crystals, 83 quadrupole couplings of various elements lay typically 10% from the measured ones, and within 25% four times in five, though small ones can be far off."}, "notes": ["The gradients are for atoms at rest. Vzz is the tensor's principal value of largest size. A coupling is the size of eQVzz/h, for the isotope's tabulated quadrupole moment Q (Stone, IAEA, INDC(NDS)-0833, 2021). A site's number counts its element's sites in the structure's order. The gradients are calculated with harder PAW data than usual, which can change the gradients at elements other than Au by about a tenth.", "Spin–orbit coupling is left out, which can move the gradients at and beside Au. In our tests it moved some heavy elements' by next to nothing, and Bi's in Bi₂Se₃ by over half."], "caution": "Some of these results are doubtful; see the notes after them.", "structure": {"cell": {"a": 3.687, "c": 14.756}, "sites": [["Pd", "1a", 0, 0, 0], ["Pd", "2g", 0, 0, 0.2479], ["Cu", "1c", 0.5, 0.5, 0], ["Cu", "1d", 0.5, 0.5, 0.5], ["Cu", "2h", 0.5, 0.5, 0.2473], ["Cu", "4i", 0, 0.5, 0.1238], ["Cu", "4i", 0, 0.5, 0.3713], ["Au", "1b", 0, 0, 0.5]], "relaxed_in": "r²SCAN", "starting_structure": "a calculated one from the Alexandria database"}, "values": {"sites": {"Pd1": {"Vzz_1e21_V_per_m2": null}, "Pd2": {"Vzz_1e21_V_per_m2": null}, "Cu1": {"Vzz_1e21_V_per_m2": 2.74, "asymmetry": 0.0, "isotope": "63Cu", "quadrupole_coupling_size_MHz": 14.6, "highest_NQR_line_MHz": 7.3}, "Cu2": {"Vzz_1e21_V_per_m2": 1.74, "asymmetry": 0.0, "isotope": "63Cu", "quadrupole_coupling_size_MHz": 9.24, "highest_NQR_line_MHz": 4.62}, "Cu3": {"Vzz_1e21_V_per_m2": 2.83, "asymmetry": 0.0, "isotope": "63Cu", "quadrupole_coupling_size_MHz": 15.1, "highest_NQR_line_MHz": 7.53}, "Cu4": {"Vzz_1e21_V_per_m2": 2.81, "asymmetry": 0.0, "isotope": "63Cu", "quadrupole_coupling_size_MHz": 15.0, "highest_NQR_line_MHz": 7.48}, "Cu5": {"Vzz_1e21_V_per_m2": 2.29, "asymmetry": 0.03, "isotope": "63Cu", "quadrupole_coupling_size_MHz": 12.2, "highest_NQR_line_MHz": 6.08}}}, "ground_state": {"method": "r²SCAN", "program": "dft", "energy_above_hull_meV_per_atom": 1, "magnetic_order": "none"}, "notes_on_the_results": {"notes": ["In 10²¹ V/m², Vzz comes out as −0.22 (asymmetry 0.00) at Pd1 and −0.01 (asymmetry 0.00) at Pd2. That isn't given as a value, since it changes much with the k-points.", "At Au, a coarser mesh of k-points changes the gradient by 24%.", "By Löwdin's projections, Au's d orbitals hold 9.73 electrons, and dxy + dx²−y² − (dxz + dyz)/2 − dz² is 0.00, with z along the axis of Vzz. These counts move charge from anions to cations, so they compare only between sites with like neighbours, and to about 0.03 electron. A positive imbalance makes Vzz more positive, but uneven p orbitals, which aren't counted, often outweigh it.", "At Cu1, Cu2, Cu3, Cu4 and Cu5, a coarser mesh of k-points may change the gradient by up to a quarter, or by 0.04 × 10²¹ V/m² where it is small."]}, "run_times": {"this_property": ["r²SCAN single point with electric field gradients (16 atoms, 864 k-points, 800 eV cutoff): 50 s on 16 vCPUs (AMD EPYC).", "r²SCAN single point with electric field gradients (16 atoms, 484 k-points, 800 eV cutoff): 1.9 min on 4 vCPUs (AMD EPYC).", "r²SCAN single point (16 atoms, 1,014 k-points): 30 s on 16 vCPUs (AMD EPYC).", "Together these used 29 vCPU-minutes."]}}